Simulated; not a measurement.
{"formula": "Mn2CrSbO6", "space_group": "P2_1/c", "property": "Bader charges", "method": {"name": "r²SCAN+U (U = 1.7 eV on Mn and 1 eV on Cr), with Bader's analysis of the density", "program": "our DFT code", "known_error": "In our tests on over 100 crystals, our DFT code's and VASP's mean charges of an element differed by 0.01 e in the median, and by about 0.3 e at most, in perchlorates, where our DFT code's match a calculation with all the electrons."}, "notes": ["A Bader charge is not an oxidation state: in a salt it's usually smaller, and in an alloy it also counts how the atoms share the space.", "Our own script averages the atoms' charges, and gives any maximum of the density on a bond between two like atoms of a non-metal or metalloid to those atoms.", "The values leave out spin–orbit coupling.", "The remaining notes are on the crystal's structure and ground state.", "In our tests on oxides, the gap in r²SCAN with a U missed measured ones by 0.5 eV on average, and was about as often too wide as too narrow.", "r²SCAN+U can choose the wrong magnetic order, or give one to a crystal that really has none."], "structure": {"cell": {"a": 5.225, "b": 5.375, "c": 9.17, "beta": 124.25}, "sites": [["Mn", "4e", 0.2334, 0.0517, 0.7471], ["Cr", "2a", 0, 0, 0], ["Sb", "2d", 0.5, 0, 0.5], ["O", "4e", 0.1291, 0.1915, 0.4395], ["O", "4e", 0.2472, 0.694, 0.4344], ["O", "4e", 0.3714, 0.0543, 0.2512]], "relaxed_in": "r²SCAN+U (U = 1.7 eV on Mn and 1 eV on Cr)", "starting_structure": "a measured one from the Crystallography Open Database"}, "values": {"mean_charges_e": {"Mn": 1.54, "Cr": 1.91, "Sb": 3.06, "O": -1.34}, "mean_basin_volumes_Å3": {"Mn": 9.8, "Cr": 7.7, "Sb": 8.7, "O": 11.7}}, "ground_state": {"method": "r²SCAN+U", "program": "our DFT code", "energy_above_hull_meV_per_atom": 31, "magnetic_order": "antiferromagnetic"}, "run_times": {"this_property": ["Our DFT code, r²SCAN+U single point with Bader charges (40 atoms, 96 k-points, spin-polarised): 85 s on 16 vCPUs (AMD EPYC)."]}}